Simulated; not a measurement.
{"formula": "HgIn2Te4", "space_group": "I-42m", "property": "the elastic constants, and the bulk, shear and Young's moduli", "method": {"name": "small strains, starting from the crystal as relaxed in LAK", "program": "VASP 6.6.1", "run_in": "LAK", "as_run": ["VASP strained the relaxed crystal, in LAK."], "in_general": "The cell is strained slightly along each independent direction, its atoms are relaxed, and the elastic constants are read from the stresses, in the ground state's own method and magnetic order. The moduli are Hill's means for a dense polycrystal at 0 K. They say how a perfect crystal gives at first, and nothing of when it yields or breaks. Our DFT code, VASP or ABINIT gives the forces and stresses, and our own scripts fit the constants to them. Outside our DFT code they also relax the atoms, and they correct VASP's stress for its cutoff.", "caveats": ["Two orderings of Hg and In have been reported. This is the one in I-42m, and the one in I-4 is calculated apart."]}, "notes": ["VASP strained the relaxed crystal, in LAK."], "values": {"bulk_modulus_in_GPa": 26, "shear_modulus_in_GPa": 14, "Young's_modulus_in_GPa": 36}, "structure": {"cell": {"a": 6.401, "c": 13.134}, "sites": [["Hg", "2a", 0, 0, 0], ["In", "4d", 0, 0.5, 0.25], ["Te", "8i", 0.2751, 0.2751, 0.1163]], "relaxed_in": "LAK", "starting_structure": "a guess, made by ordering Hg and In as in a defect stannite, in the cell of an entry of the Crystallography Open Database"}, "notes_on_the_results": {"notes": ["Elastic constants in GPa (atoms relaxed under strains of about 1%, x along a and y in the plane of a and b): C₁₁ = 39.0, C₁₂ = 23.7, C₁₃ = 18.7, C₃₃ = 35.4, C₄₄ = 17.5, C₆₆ = 23.5.", "A polycrystal, by Hill's mean: bulk modulus 26.0 GPa, shear modulus 14.0 GPa, Young's modulus 35.6 GPa, Poisson's ratio 0.27."]}, "run_times": {"this_calculation": ["The learned potential PET-OMat, finite-difference Hessian to precondition DFT's relaxation, 5 runs (7 atoms): 9 to 12 s each on 4 vCPUs (AMD EPYC), summing to 55 s.", "VASP, LAK relaxation in a fixed cell for the elastic constants, 5 runs (7 atoms, 200 k-points): from 3.2 min (2 steps) to 13 min (3 steps) on 16 vCPUs, summing to 42 min.", "Together these used 11 vCPU-hours."]}}